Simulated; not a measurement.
{"series": "Ions by the loss of H from PHBrₙ, in the gas", "what_changes": "the number of Br ligands, n", "about": "These values are gathered from the members' own records, and the series may have further members that aren't given here. A pair of members is compared in the methods that have both. The methods disagree on it if two put it in opposite orders, each by more than any stated margin, and it's otherwise too close to tell if one is within that margin. Signs are counted likewise. A percentage is null where the mean size is within the margin. Agreement between methods doesn't show that they're right.", "quantities": [{"quantity": "the threshold at 0 K of dissociative attachment, with the electron on what is lost, in eV", "methods_and_checks": ["A threshold is the least energy that an electron has to bring for the parts at rest, with no barrier or resonance calculated, and a negative one means that the step gives out energy. Single points in PySCF, in a triple-zeta basis with diffuse functions (quadruple zeta for CCSD(T)), on ωB97X-D3(BJ) structures, with a shared spin–orbit shift and, unless the value is vertical, zero-point energy. A member may never have been made. Each ion has the lowest form that any start reached. Other isomers weren't searched for, and may lie lower. Thresholds of attachment aren't checked against measurements."], "members": [{"member": "e⁻ + PH → P + H⁻", "ωB97M-V": 2.34, "PBE0-D3(BJ)": 2.47, "r²SCAN-D4": 2.43, "B2GP-PLYP-D3(BJ)": 2.48, "CCSD(T)": 2.26}, {"member": "e⁻ + PHBr → PBr + H⁻", "ωB97M-V": 2.32, "PBE0-D3(BJ)": 2.39, "r²SCAN-D4": 2.31, "B2GP-PLYP-D3(BJ)": 2.45, "CCSD(T)": 2.3}, {"member": "e⁻ + PHBr2 → PBr2 + H⁻", "ωB97M-V": 2.3, "PBE0-D3(BJ)": 2.32, "r²SCAN-D4": 2.2, "B2GP-PLYP-D3(BJ)": 2.44, "CCSD(T)": 2.34}], "agreement": {"margin": 0.05, "all methods": {"on_each_member's_sign": {"agree": 3, "disagree": 0}, "on_each_pair's_order": {"agree": 0, "disagree": 1, "too_close_to_tell": 2}}, "PBE0-D3(BJ) against ωB97M-V": {"on_each_member's_sign": {"agree": 3, "disagree": 0}, "on_each_pair's_order": {"agree": 0, "disagree": 0, "too_close_to_tell": 3}, "mean_difference": 0.0733, "mean_absolute_difference_as_percent_of_the_mean_size": 3.2, "mean_absolute_difference_in_changes_between_members_as_percent_of_their_mean_size": null}, "r²SCAN-D4 against ωB97M-V": {"on_each_member's_sign": {"agree": 3, "disagree": 0}, "on_each_pair's_order": {"agree": 0, "disagree": 0, "too_close_to_tell": 3}, "mean_difference": -0.00667, "mean_absolute_difference_as_percent_of_the_mean_size": 2.9, "mean_absolute_difference_in_changes_between_members_as_percent_of_their_mean_size": null}, "B2GP-PLYP-D3(BJ) against ωB97M-V": {"on_each_member's_sign": {"agree": 3, "disagree": 0}, "on_each_pair's_order": {"agree": 0, "disagree": 0, "too_close_to_tell": 3}, "mean_difference": 0.137, "mean_absolute_difference_as_percent_of_the_mean_size": 5.9, "mean_absolute_difference_in_changes_between_members_as_percent_of_their_mean_size": null}, "CCSD(T) against ωB97M-V": {"on_each_member's_sign": {"agree": 3, "disagree": 0}, "on_each_pair's_order": {"agree": 0, "disagree": 0, "too_close_to_tell": 3}, "mean_difference": -0.02, "mean_absolute_difference_as_percent_of_the_mean_size": 2.0, "mean_absolute_difference_in_changes_between_members_as_percent_of_their_mean_size": null}}}, {"quantity": "the threshold at 0 K of dissociative ionisation, in eV", "methods_and_checks": ["A threshold is the least energy that an electron has to bring for the parts at rest, with no barrier or resonance calculated, and a negative one means that the step gives out energy. Single points in PySCF, in a triple-zeta basis with diffuse functions (quadruple zeta for CCSD(T)), on ωB97X-D3(BJ) structures, with a shared spin–orbit shift and, unless the value is vertical, zero-point energy. A member may never have been made. Each ion has the lowest form that any start reached. Other isomers weren't searched for, and may lie lower. The check that follows covers only the members that are marked as within it. On 16 measured thresholds of dissociative ionisation (of halomethanes, three hydrides and three carbonyls), ωB97M-V is off by a mean of 0.25 eV (2.1%), which passes the limit of 3% that was set beforehand, as do its trends."], "members": [{"member": "e⁻ + PH → P⁺ + H + 2 e⁻", "ωB97M-V": 13.35, "PBE0-D3(BJ)": 13.57, "r²SCAN-D4": 13.72, "B2GP-PLYP-D3(BJ)": 13.33, "CCSD(T)": 13.47}, {"member": "e⁻ + PHBr → PBr⁺ + H + 2 e⁻", "ωB97M-V": 11.95, "PBE0-D3(BJ)": 12.02, "r²SCAN-D4": 12.08, "B2GP-PLYP-D3(BJ)": 11.9, "CCSD(T)": 11.99}, {"member": "e⁻ + PHBr2 → PBr2⁺ + H + 2 e⁻", "ωB97M-V": 11.43, "PBE0-D3(BJ)": 11.39, "r²SCAN-D4": 11.35, "B2GP-PLYP-D3(BJ)": 11.34, "CCSD(T)": 11.47}], "agreement": {"margin": 0.05, "all methods": {"on_each_member's_sign": {"agree": 3, "disagree": 0}, "on_each_pair's_order": {"agree": 3, "disagree": 0}}, "PBE0-D3(BJ) against ωB97M-V": {"on_each_member's_sign": {"agree": 3, "disagree": 0}, "on_each_pair's_order": {"agree": 3, "disagree": 0}, "mean_difference": 0.0833, "mean_absolute_difference_as_percent_of_the_mean_size": 0.9, "mean_absolute_difference_in_changes_between_members_as_percent_of_their_mean_size": 13.5}, "r²SCAN-D4 against ωB97M-V": {"on_each_member's_sign": {"agree": 3, "disagree": 0}, "on_each_pair's_order": {"agree": 3, "disagree": 0}, "mean_difference": 0.14, "mean_absolute_difference_as_percent_of_the_mean_size": 1.6, "mean_absolute_difference_in_changes_between_members_as_percent_of_their_mean_size": 23.4}, "B2GP-PLYP-D3(BJ) against ωB97M-V": {"on_each_member's_sign": {"agree": 3, "disagree": 0}, "on_each_pair's_order": {"agree": 3, "disagree": 0}, "mean_difference": -0.0533, "mean_absolute_difference_as_percent_of_the_mean_size": 0.4, "mean_absolute_difference_in_changes_between_members_as_percent_of_their_mean_size": 3.6}, "CCSD(T) against ωB97M-V": {"on_each_member's_sign": {"agree": 3, "disagree": 0}, "on_each_pair's_order": {"agree": 3, "disagree": 0}, "mean_difference": 0.0667, "mean_absolute_difference_as_percent_of_the_mean_size": 0.5, "mean_absolute_difference_in_changes_between_members_as_percent_of_their_mean_size": 4.2}}}, {"quantity": "the threshold at 0 K of dissociative attachment, with the electron on what remains, in eV", "methods_and_checks": ["A threshold is the least energy that an electron has to bring for the parts at rest, with no barrier or resonance calculated, and a negative one means that the step gives out energy. Single points in PySCF, in a triple-zeta basis with diffuse functions (quadruple zeta for CCSD(T)), on ωB97X-D3(BJ) structures, with a shared spin–orbit shift and, unless the value is vertical, zero-point energy. A member may never have been made. Each ion has the lowest form that any start reached. Other isomers weren't searched for, and may lie lower. Thresholds of attachment aren't checked against measurements."], "members": [{"member": "e⁻ + PH → P⁻ + H", "ωB97M-V": 2.32, "PBE0-D3(BJ)": 2.29, "r²SCAN-D4": 2.34, "B2GP-PLYP-D3(BJ)": 2.33, "CCSD(T)": 2.31}, {"member": "e⁻ + PHBr → PBr⁻ + H", "ωB97M-V": 1.78, "PBE0-D3(BJ)": 1.76, "r²SCAN-D4": 1.81, "B2GP-PLYP-D3(BJ)": 1.76, "CCSD(T)": 1.75}, {"member": "e⁻ + PHBr2 → PBr2⁻ + H", "ωB97M-V": 1.22, "PBE0-D3(BJ)": 1.21, "r²SCAN-D4": 1.26, "B2GP-PLYP-D3(BJ)": 1.2, "CCSD(T)": 1.19}], "agreement": {"margin": 0.05, "all methods": {"on_each_member's_sign": {"agree": 3, "disagree": 0}, "on_each_pair's_order": {"agree": 3, "disagree": 0}}, "PBE0-D3(BJ) against ωB97M-V": {"on_each_member's_sign": {"agree": 3, "disagree": 0}, "on_each_pair's_order": {"agree": 3, "disagree": 0}, "mean_difference": -0.02, "mean_absolute_difference_as_percent_of_the_mean_size": 1.1, "mean_absolute_difference_in_changes_between_members_as_percent_of_their_mean_size": 1.8}, "r²SCAN-D4 against ωB97M-V": {"on_each_member's_sign": {"agree": 3, "disagree": 0}, "on_each_pair's_order": {"agree": 3, "disagree": 0}, "mean_difference": 0.03, "mean_absolute_difference_as_percent_of_the_mean_size": 1.7, "mean_absolute_difference_in_changes_between_members_as_percent_of_their_mean_size": 1.8}, "B2GP-PLYP-D3(BJ) against ωB97M-V": {"on_each_member's_sign": {"agree": 3, "disagree": 0}, "on_each_pair's_order": {"agree": 3, "disagree": 0}, "mean_difference": -0.01, "mean_absolute_difference_as_percent_of_the_mean_size": 0.9, "mean_absolute_difference_in_changes_between_members_as_percent_of_their_mean_size": 2.7}, "CCSD(T) against ωB97M-V": {"on_each_member's_sign": {"agree": 3, "disagree": 0}, "on_each_pair's_order": {"agree": 3, "disagree": 0}, "mean_difference": -0.0233, "mean_absolute_difference_as_percent_of_the_mean_size": 1.3, "mean_absolute_difference_in_changes_between_members_as_percent_of_their_mean_size": 1.8}}}]}